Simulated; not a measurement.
{"material": "amorphous Ta₀.₇Al₀.₃O₂.₂ on Si", "family": "amorphous insulators on silicon, germanium and other cubic channels", "design": {"channel": "Si", "host": "Ta", "guest": "Al", "share": 0.3, "nitrogen": 0}, "what": "one cell of amorphous Ta₀.₇Al₀.₃O₂.₂", "formula": "Al9Ta21O66", "method": "Quenched from the melt with the learned potential PET-MAD, which also gave the vibrations, and relaxed with its cell in r²SCAN (our DFT code). The gap with vibrations is from one snapshot, so its difference from the gap at rest is noisy. A gap is at Γ. It passes over one filled level for every 20 anions, and up to as many empty ones that are spread over fewer than ten atoms. The optical permittivity is from r²SCAN in VASP.", "check_against_measurements": {"summary": "This method failed its check, against internal photoemission from one group on 12 channels and photoemission from seven groups on silicon. Between channels, a change in the insulator's conduction edge over the channel's valence edge was 0.68 eV off (root mean square), where 0.5 was allowed and predicting no change gives 0.70. A change of insulator was 0.69 eV off for electrons, against 0.64, and 0.87 for holes, against 0.92. Without silica, both were about twice as far off as predicting no change. Against internal photoemission, the conduction edges of insulators other than silica lay 0.5 eV too low on silicon, on average, and 0.5 eV too high on germanium. Barriers for holes were 0.7 eV too high on average, and Al₂O₃'s and HfO₂'s on silicon 0.9 to 2.3 eV too high. Nine of the alloy channels weren't compared, SiGe among them. The channel's gap, which the barrier for electrons subtracts, is unchecked, as are the density, the permittivity and the bonds.", "properties": {}}, "caveats": ["By our own rule, a cell is partly crystallised if its cations' strongest Bragg peak is over half a perfect crystal's. Glassy ones have 0.15 to 0.4 of it, and some lie between.", "The hybrid's gaps of these glasses can miss those of real films by about 2 eV either way. Silica's is 9.9 eV against a measured 8.9 (Afanas'ev and Stesmans, 2000)."], "quench_ps": 13.8, "partly_crystallised": false, "density_g_cm3": 5.953, "optical_permittivity_zz": 3.465, "gap_ev": {"r2scan": 3.941, "hse06": 5.048, "dielectric_dependent_pbe0": 6.186, "dielectric_dependent_pbe0_with_vibrations": 5.971}, "cations": {"Al": {"anions_around": 4.556, "median_bond_angstrom": 1.788}, "Ta": {"anions_around": 5.524, "median_bond_angstrom": 1.965}}, "largest_force_left_ev_angstrom": 0.039, "structure_from_learned_potential": {"lattice_angstrom": [[11.257, 0.0, 0.0], [0.0, 11.257, 0.0], [0.0, 0.0, 11.257]], "sites_fractional": [["O", 0.4311, 0.7873, 0.151], ["Ta", 0.1993, 0.0902, 0.5992], ["O", 0.5115, 0.8643, 0.4779], ["O", 0.9181, 0.1384, 0.1834], ["Ta", 0.8193, 0.7666, 0.2348], ["Ta", 0.6414, 0.0756, 0.8758], ["O", 0.6537, 0.8049, 0.2483], ["O", 0.0914, 0.53, 0.2752], ["O", 0.8545, 0.8693, 0.3544], ["O", 0.1299, 0.0028, 0.2732], ["Ta", 0.4878, 0.9313, 0.0763], ["O", 0.1449, 0.243, 0.2088], ["Ta", 0.6167, 0.9739, 0.5775], ["O", 0.3188, 0.2373, 0.6101], ["O", 0.6011, 0.7911, 0.0234], ["Al", 0.5666, 0.6875, 0.6385], ["Ta", 0.038, 0.1806, 0.3197], ["O", 0.7778, 0.9632, 0.5636], ["Ta", 0.3783, 0.31, 0.4781], ["O", 0.4717, 0.0131, 0.2405], ["O", 0.5534, 0.0778, 0.4607], ["Al", 0.4064, 0.7419, 0.4365], ["O", 0.2768, 0.2125, 0.9935], ["O", 0.4153, 0.682, 0.5905], ["O", 0.8133, 0.5193, 0.6566], ["O", 0.8085, 0.7152, 0.8893], ["O", 0.2563, 0.669, 0.4017], ["O", 0.0721, 0.1543, 0.9823], ["O", 0.3757, 0.1719, 0.3747], ["O", 0.3337, 0.8655, 0.3563], ["Al", 0.0887, 0.5259, 0.9156], ["O", 0.1184, 0.4269, 0.0339], ["O", 0.6514, 0.6308, 0.517], ["O", 0.6426, 0.6383, 0.7683], ["O", 0.4767, 0.4447, 0.5315], ["O", 0.3155, 0.0017, 0.5335], ["O", 0.2108, 0.0774, 0.7752], ["O", 0.963, 0.5164, 0.8317], ["O", 0.7402, 0.464, 0.9363], ["Ta", 0.5612, 0.6797, 0.1771], ["Al", 0.0536, 0.7968, 0.0517], ["Al", 0.4224, 0.9899, 0.4076], ["O", 0.7101, 0.3025, 0.1164], ["O", 0.7781, 0.1517, 0.9439], ["O", 0.3438, 0.9909, 0.0212], ["Ta", 0.6549, 0.8017, 0.8604], ["O", 0.7358, 0.6433, 0.1261], ["Ta", 0.7702, 0.1472, 0.1167], ["Ta", 0.2861, 0.6596, 0.7158], ["O", 0.0635, 0.6451, 0.014], ["O", 0.7507, 0.4577, 0.4226], ["O", 0.5925, 0.8349, 0.6899], ["O", 0.5295, 0.939, 0.8948], ["O", 0.2553, 0.4048, 0.4178], ["O", 0.612, 0.0803, 0.7055], ["Ta", 0.1705, 0.8544, 0.3144], ["Al", 0.9419, 0.475, 0.312], ["O", 0.4172, 0.6717, 0.834], ["O", 0.4104, 0.4017, 0.9269], ["O", 0.8784, 0.7499, 0.5634], ["Al", 0.1445, 0.5773, 0.1358], ["O", 0.865, 0.6306, 0.3293], ["O", 0.0661, 0.8227, 0.4371], ["O", 0.141, 0.7544, 0.1821], ["O", 0.5352, 0.3249, 0.3705], ["O", 0.1946, 0.5579, 0.6076], ["Al", 0.1446, 0.2742, 0.0584], ["O", 0.1361, 0.1772, 0.4685], ["O", 0.8795, 0.4604, 0.166], ["O", 0.6091, 0.5007, 0.2332], ["O", 0.9398, 0.0669, 0.415], ["O", 0.9149, 0.8257, 0.1145], ["O", 0.6855, 0.1348, 0.2671], ["Ta", 0.8353, 0.6027, 0.5151], ["O", 0.9621, 0.3224, 0.348], ["Ta", 0.731, 0.4693, 0.1056], ["O", 0.5339, 0.5742, 0.039], ["Ta", 0.9356, 0.9286, 0.4996], ["O", 0.5242, 0.1862, 0.9047], ["O", 0.7503, 0.9317, 0.8454], ["O", 0.4745, 0.2478, 0.1374], ["O", 0.2274, 0.558, 0.8502], ["Ta", 0.1626, 0.5418, 0.4455], ["Ta", 0.5258, 0.1782, 0.2742], ["Ta", 0.1953, 0.054, 0.9385], ["Ta", 0.8053, 0.5645, 0.8207], ["O", 0.6377, 0.0317, 0.0664], ["Al", 0.4226, 0.2609, 0.9899], ["O", 0.2952, 0.5772, 0.0962], ["O", 0.2097, 0.7922, 0.7203], ["O", 0.0585, 0.9931, 0.6025], ["O", 0.4935, 0.6408, 0.3442], ["Ta", 0.5908, 0.4934, 0.4079], ["O", 0.1179, 0.9099, 0.9699], ["Ta", 0.3859, 0.5573, 0.9597], ["O", 0.9901, 0.5245, 0.4739]]}, "structure_after_r2scan": {"lattice_angstrom": [[11.263, 0.11, -0.045], [0.11, 11.192, 0.131], [-0.045, 0.131, 11.286]], "sites_fractional": [["O", 0.4309, 0.7867, 0.1498], ["Ta", 0.196, 0.084, 0.5996], ["O", 0.5126, 0.8649, 0.4765], ["O", 0.9172, 0.1348, 0.1838], ["Ta", 0.8189, 0.7655, 0.2337], ["Ta", 0.6403, 0.0763, 0.8724], ["O", 0.6539, 0.8039, 0.2504], ["O", 0.0939, 0.5341, 0.276], ["O", 0.8637, 0.8638, 0.351], ["O", 0.1258, 0.0005, 0.2784], ["Ta", 0.4874, 0.9325, 0.0752], ["O", 0.1416, 0.2401, 0.2106], ["Ta", 0.616, 0.9756, 0.5759], ["O", 0.3211, 0.2269, 0.6078], ["O", 0.5999, 0.7909, 0.0243], ["Al", 0.5693, 0.6919, 0.6352], ["Ta", 0.0334, 0.1781, 0.3197], ["O", 0.7757, 0.9573, 0.558], ["Ta", 0.3787, 0.304, 0.4782], ["O", 0.4714, 0.0131, 0.2361], ["O", 0.5497, 0.081, 0.4572], ["Al", 0.4084, 0.7429, 0.4347], ["O", 0.2757, 0.2172, 0.9945], ["O", 0.4173, 0.6824, 0.5899], ["O", 0.8159, 0.5117, 0.6596], ["O", 0.8057, 0.7112, 0.8917], ["O", 0.2595, 0.6706, 0.3982], ["O", 0.0701, 0.1651, 0.9823], ["O", 0.3719, 0.1692, 0.3701], ["O", 0.3348, 0.8682, 0.3537], ["Al", 0.0924, 0.5337, 0.9175], ["O", 0.1223, 0.4338, 0.0383], ["O", 0.6515, 0.6301, 0.5166], ["O", 0.6445, 0.6393, 0.7661], ["O", 0.4789, 0.4342, 0.5345], ["O", 0.3136, 0.9964, 0.534], ["O", 0.2038, 0.0832, 0.7752], ["O", 0.9676, 0.5204, 0.8333], ["O", 0.7438, 0.4617, 0.9379], ["Ta", 0.5636, 0.6785, 0.1787], ["Al", 0.0498, 0.8032, 0.0525], ["Al", 0.4184, 0.993, 0.4069], ["O", 0.7133, 0.3014, 0.1184], ["O", 0.7752, 0.1519, 0.9425], ["O", 0.3427, 0.9938, 0.0183], ["Ta", 0.6523, 0.8002, 0.8606], ["O", 0.7369, 0.644, 0.1259], ["Ta", 0.769, 0.1432, 0.1153], ["Ta", 0.2891, 0.6675, 0.7163], ["O", 0.0653, 0.6526, 0.013], ["O", 0.7462, 0.448, 0.4352], ["O", 0.5894, 0.8382, 0.6895], ["O", 0.5279, 0.9411, 0.8925], ["O", 0.2527, 0.4053, 0.4258], ["O", 0.6161, 0.0837, 0.7012], ["Ta", 0.171, 0.8502, 0.3171], ["Al", 0.9482, 0.4765, 0.31], ["O", 0.4202, 0.6779, 0.8365], ["O", 0.4118, 0.4062, 0.9252], ["O", 0.8781, 0.7415, 0.5625], ["Al", 0.1472, 0.5821, 0.1364], ["O", 0.8609, 0.6239, 0.3296], ["O", 0.0704, 0.8156, 0.442], ["O", 0.1372, 0.7571, 0.1832], ["O", 0.5298, 0.3246, 0.3649], ["O", 0.195, 0.5693, 0.6088], ["Al", 0.1448, 0.2785, 0.0612], ["O", 0.1311, 0.1735, 0.4699], ["O", 0.884, 0.4601, 0.1648], ["O", 0.6169, 0.501, 0.2381], ["O", 0.937, 0.0637, 0.4169], ["O", 0.9084, 0.8279, 0.1103], ["O", 0.6837, 0.1267, 0.2639], ["Ta", 0.8337, 0.5944, 0.5164], ["O", 0.9587, 0.3218, 0.3475], ["Ta", 0.7342, 0.4689, 0.1072], ["O", 0.5373, 0.5714, 0.0425], ["Ta", 0.9364, 0.9217, 0.5003], ["O", 0.5208, 0.1871, 0.8997], ["O", 0.7476, 0.9293, 0.8441], ["O", 0.477, 0.2491, 0.1325], ["O", 0.23, 0.5659, 0.8517], ["Ta", 0.1632, 0.5461, 0.4487], ["Ta", 0.5247, 0.1772, 0.272], ["Ta", 0.1916, 0.061, 0.9388], ["Ta", 0.8074, 0.562, 0.8217], ["O", 0.6381, 0.0284, 0.0626], ["Al", 0.4215, 0.2623, 0.9866], ["O", 0.2976, 0.5809, 0.0971], ["O", 0.2151, 0.8033, 0.7184], ["O", 0.0574, 0.9852, 0.603], ["O", 0.4939, 0.6397, 0.3444], ["Ta", 0.5895, 0.4887, 0.412], ["O", 0.1142, 0.9176, 0.9723], ["Ta", 0.3885, 0.5614, 0.962], ["O", 0.9921, 0.5193, 0.4742]]}, "run_times": ["r²SCAN and HSE06 on the channel's crystal in our DFT code (8 atoms): 26 s on 16 vCPUs (Intel Xeon).", "melt, quench and vibrations of the glass with PET-MAD, 6 runs (96 atoms): 1,826 to 2,094 s each on 4 vCPUs (AMD EPYC).", "r²SCAN relaxation of the glass in our DFT code, 6 runs (96 atoms): 164 to 780 s each on 16 vCPUs (AMD EPYC).", "levels of the glass in our DFT code, once with HSE06 and twice with dielectric-dependent PBE0, 6 runs (96 atoms): 174 to 640 s each on 16 vCPUs (AMD EPYC, Intel Xeon).", "melt and quench of the insulator on the channel with PET-MAD, 10 runs (219 atoms): 446 to 1,293 s each on 16 vCPUs (AMD EPYC, Intel Xeon).", "r²SCAN relaxation of the stack in our DFT code, 10 runs (219 atoms): 100 to 221 s each on 16 vCPUs (AMD EPYC, Intel Xeon)."]}